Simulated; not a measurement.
{"formula": "C15H19ClN2Pd", "space_group": "P-1", "property": "Bader charges", "method": {"name": "r²SCAN+rVV10, with Bader's analysis of the density", "program": "our DFT code", "known_error": "In our tests on over 100 crystals, our DFT code's and VASP's mean charges of an element differed by 0.01 e in the median, and by about 0.3 e at most, in perchlorates, where our DFT code's match a calculation with all the electrons."}, "notes": ["Sites are numbered by element in the order of the structure's list, and are given only where an element's atoms differ by 0.05 e or more.", "A Bader charge is not an oxidation state: in a salt it's usually smaller, and in an alloy it also counts how the atoms share the space.", "Our own script averages the atoms' charges, and gives any maximum of the density on a bond between two like atoms of a non-metal or metalloid to those atoms.", "The remaining notes are on the crystal's structure and ground state.", "In a crystal of molecules, the gap in r²SCAN+rVV10 was typically 35 to 45% narrower than by G₀W₀ in our tests."], "structure": {"cell": {"a": 8.238, "b": 9.527, "c": 10.739, "alpha": 113.25, "beta": 104.7, "gamma": 99}, "sites": [["N", "2i", 0.0952, 0.2578, 0.3605], ["N", "2i", 0.2313, 0.7301, 0.7743], ["H", "2i", 0.0429, 0.7835, 0.0865], ["H", "2i", 0.0025, 0.7476, 0.9047], ["H", "2i", 0.0377, 0.3723, 0.786], ["H", "2i", 0.0484, 0.2776, 0.6088], ["H", "2i", 0.116, 0.1098, 0.7077], ["H", "2i", 0.1137, 0.9414, 0.0489], ["H", "2i", 0.1859, 0.9019, 0.4239], ["H", "2i", 0.2317, 0.4351, 0.7531], ["H", "2i", 0.24, 0.9696, 0.8941], ["H", "2i", 0.2882, 0.6865, 0.6982], ["H", "2i", 0.3146, 0.9363, 0.7493], ["H", "2i", 0.2965, 0.3409, 0.9482], ["H", "2i", 0.3118, 0.789, 0.2341], ["H", "2i", 0.4182, 0.2375, 0.2296], ["H", "2i", 0.358, 0.3748, 0.4686], ["H", "2i", 0.4317, 0.1492, 0.508], ["H", "2i", 0.31, 0.3596, 0.1724], ["H", "2i", 0.411, 0.283, 0.7466], ["H", "2i", 0.4772, 0.5586, 0.7001], ["Pd", "2i", 0.0125, 0.4477, 0.3353], ["C", "2i", -0.0071, -0.005, 0.3321], ["C", "2i", 0.0357, 0.8763, 0.6914], ["C", "2i", 0.0978, 0.8139, 1.015], ["C", "2i", 0.089, 0.39, 0.7068], ["C", "2i", 0.1613, 0.0019, 0.4053], ["C", "2i", 0.2133, 0.8862, 0.7816], ["C", "2i", 0.2687, 0.7751, 0.0237], ["C", "2i", 0.2579, 0.2643, 0.4307], ["C", "2i", 0.297, 0.1382, 0.4532], ["C", "2i", 0.3343, 0.7395, 0.9097], ["C", "2i", 0.3641, 0.7674, 0.1473], ["C", "2i", 0.4164, 0.3059, 0.9548], ["C", "2i", 0.4358, 0.3358, 0.201], ["C", "2i", 0.4933, 0.701, 0.9201], ["C", "2i", 0.4805, 0.2737, 0.8419], ["Cl", "2i", 0.2816, 0.6434, 0.4616]], "relaxed_in": "r²SCAN+rVV10", "starting_structure": "a measured one from the Crystallography Open Database"}, "values": {"mean_charges_e": {"N": -1.19, "H": 0.07, "Pd": 0.56, "C": 0.08, "Cl": -0.61}, "charges_of_unlike_sites_e": {"N1": -1.3, "N2": -1.08, "H1": 0.03, "H2": 0.04, "H3": -0.01, "H4": 0.0, "H5": 0.08, "H6": 0.01, "H7": 0.1, "H8": -0.01, "H9": 0.06, "H10": 0.44, "H11": 0.07, "H12": 0.05, "H13": 0.05, "H14": 0.02, "H15": 0.11, "H16": 0.09, "H17": 0.04, "H18": 0.05, "H19": 0.03, "C1": -0.02, "C2": 0.53, "C3": -0.03, "C4": -0.17, "C5": -0.04, "C6": 0.3, "C7": 0.0, "C8": 0.52, "C9": -0.03, "C10": 0.29, "C11": -0.04, "C12": -0.04, "C13": -0.03, "C14": -0.01, "C15": -0.05}, "mean_basin_volumes_Å3": {"N": 10.9, "H": 6.3, "Pd": 18.7, "C": 10.3, "Cl": 31.1}}, "ground_state": {"method": "r²SCAN+rVV10", "program": "our DFT code", "energy_above_hull_meV_per_atom": 165, "magnetic_order": "none"}, "notes_on_the_results": {"notes": ["The basins leave out 3% of the cell, where the density is under 0.001 electrons per bohr³.", "The remaining notes are on the crystal's structure and ground state.", "Its volume ends 7% smaller than in the measured structure from which it began. The calculation leaves out thermal and zero-point expansion."]}, "run_times": {"this_property": ["Our DFT code, r²SCAN+rVV10 single point with Bader charges (76 atoms, 72 k-points): 92 s on 16 vCPUs (Intel Xeon)."]}}